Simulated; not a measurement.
{"fragment": "SiHI2", "formula": "SiHI2", "covered_by": "Si*, 25 in the cell, or 15.8 a nm²", "face": "PtSi(011)", "about": "Part of a network of reactions for the thermal atomic layer deposition of PtSi on itself. The slab was cut from the crystal at rev-vdW-DF2's lattice (a = 5.657, b = 3.626, c = 5.967 Å), and is 8.2 Å thick, with its lowest 50% of atoms held and Si outermost. In rev-vdW-DF2 it had the lowest surface energy of 37 endings of 9 low-index faces that aren't polar, each in its smallest cell, at chemical potentials midway between those of the film's equilibria with its two neighbouring solids. In rev-vdW-DF2's tests of this slab with Cl, CO and an adatom, a finer k-mesh than the energies' moved an energy of adsorption by up to 0.02 eV (1.4%), and more held layers by 0.11 eV (9.7%), where the percentages are of those energies' mean size.", "method": "Plane-wave PAW DFT in our DFT code. rev-vdW-DF2 made the structures and vibrations, from starts that learned potentials proposed, and r²SCAN+rVV10, optB88-vdW and RPBE are single points on those structures. optB88-vdW is close kin to rev-vdW-DF2, so their agreement shows little. RPBE has no dispersion, so it binds large fragments too weakly, to the slab and to each other. A star marks what is adsorbed. Energies are electronic, with no zero-point energy unless they say so. PET-MAD ran with D3 dispersion. The slab is Pt48Si48, with its lowest 48 atoms held, in a cell of 1.58 nm² by 27.5 Å, with a dipole correction. Its k-mesh is 2×2 shifted for structures and 2×2 shifted for energies, which are extrapolated from a Gaussian smearing of 0.2 eV. Each energy had a search for lower electronic states. rev-vdW-DF2's also tested for a magnet, and the other methods have spin only where it found one. In a bond or a structure the slab's atoms are marked (s) and the layer's (l), and z is from the slab's highest atom under the layer alone. Atoms count as bonded within 1.22 times the sum of their covalent radii plus 0.1 Å, and hollows of different stacking aren't told apart. Wavenumbers are with the slab held still, so by the reduced mass the stretch of a bond to one of its atoms is too low, by up to about half where that atom is much the lighter. The layer is held still too, so the stretch of a heavy atom's bond to one of its light atoms can be several times too low. The layer serves as the surface. Its atoms stay near their places in the lowest arrangement found in which all touch the slab, and none of the slab's moves by over about 1.8 Å. Each energy is taken against that layer alone. Whatever the equation names is added to the whole layer. Whether such a layer would form, or last at a process's temperature, isn't tested here.", "the_layer_alone_in_rev-vdW-DF2": {"copies_by_their_bonds": {"Si to 1 Pt and 1 Si": 13, "Si to 1 Si": 7, "Si to 1 Pt and 2 Si": 2, "Si to 2 Pt and 1 Si": 2, "no bond to the slab": 1}, "contacts_of_bonding_length_between_copies": {"Si–Si": 39}, "it_rebuilds_the_face": "It moves atoms of the slab by up to about 0.8 Å."}, "known_errors": ["Against 9 binding energies of H, O and small molecules on Ru, Rh and Ir, derived from measurements, the mean absolute error was 0.33 eV (29% of the mean size) in rev-vdW-DF2, 0.49 (43%) in r²SCAN+rVV10, 0.33 (29%) in optB88-vdW and 0.29 (25%) in RPBE. In rev-vdW-DF2, all of them were too strong. RPBE's error is mostly that of NH₃ and two alkanes, which it binds too weakly or not at all. In rev-vdW-DF2, 7 differences between them of over 0.2 eV (0.61 on average) were 25% off, and 100% had the right sign. So rev-vdW-DF2 missed our pass mark (0.2 eV and 25%, with differences under 50% off and 85% right in sign). Trends between faces are barely tested. No measured case had a halogen, a precursor or a large ligand, or was on Mo or a compound.", "That check is of clean faces. Among spectators only two values were checked, water's binding among O on Ru and CO's barrier to burning among O on Rh (with 0.44 of a layer, against the measured 0.5), and the mean absolute error was 0.18 eV (20% of the mean size) in rev-vdW-DF2, 0.33 (37%) in r²SCAN+rVV10, 0.18 (21%) in optB88-vdW and 0.27 (30%) in RPBE. These are too few for a pass.", "A lower arrangement may exist. A fragment that is no step's reactant has seldom had such a start.", "Of 161 random states and tops on covered faces, a search twice as long from another seed found one lower by over 0.1 eV for 29 (18%), by 1.12 eV at most, and only a higher one for 25. It found one for 1 of the 2 that had none.", "In 14 random cases with no spin in the narrower cells, VASP's r²SCAN+rVV10 gave the saddles' heights over their two ends within 0.008 eV of this program's on average (1.0% of their mean size), and 0.04 eV at worst."], "search": "The learned potential PET-MAD relaxed 112 starts, and then 64 changes to the lowest. Another learned potential relaxed the lowest again, with more starts. DFT relaxed 5 of the proposed structures.", "reaction": "2 HI(g) + SiH4(g) → SiHI2* + 2.5 H2(g)", "its_energy_eV": {"covered": {"rev-vdW-DF2": -2.58, "r²SCAN+rVV10": -2.62, "optB88-vdW": -2.77, "RPBE": -1.58, "range": "1.19 eV, 50% of their mean size (0.19 eV without RPBE)", "signs": "agree"}, "clean": {"rev-vdW-DF2": -2.64, "r²SCAN+rVV10": -2.86, "optB88-vdW": -2.72, "RPBE": -1.85}}, "rise_from_the_clean_face_eV": {"rev-vdW-DF2": 0.06, "r²SCAN+rVV10": 0.24, "optB88-vdW": -0.05, "RPBE": 0.27, "range": "0.32 eV, 206% of their mean size (0.29 eV without RPBE)", "signs": "differ"}, "in_rev-vdW-DF2": {"bonded": "Si to 1 Si", "bonded_on_the_clean_face": "Si to 1 Si", "bonds_to_the_slab_Å": {"Si2–Si(l)": [2.35]}, "own_bonds_Å": {"I1–Si2": 2.49, "Si2–H3": 1.49, "Si2–I4": 2.49}, "bader_charge_e": -0.19, "bader_charges_e": {"I1": -0.47, "Si2": 1.38, "H3": -0.61, "I4": -0.48}, "work_function_eV": {"the_layer_alone": 4.58, "with_it": 4.72}, "wavenumbers_cm-1": "14 23 24 45 53 91 245 345 353 646 677 2139", "structure_Å": "I1 0.00 0.00 5.22; Si2 -0.07 2.46 4.85; H3 -1.01 2.99 5.87; I4 2.13 3.51 5.34; Si(l) -0.67 2.87 2.61"}, "doubts": ["Some of these results are doubtful; see the notes after them."], "notes_on_the_results": {"doubts": ["SiHI2* moves distant atoms of the slab or the layer by up to 0.43 Å, so its energy may include a change of the face itself."]}, "run_times": ["a search for a fragment's layers with the learned potential PET-MAD (124 atoms): 2,722 s on 16 vCPUs (AMD EPYC).", "anneals by molecular dynamics, and relaxations with a learned potential, and not DFT (121 atoms): 119 s on one shared H100.", "relaxations with a learned potential, and not DFT, 2 runs (121 to 125 atoms): 1 to 16 s each on one shared H100.", "rev-vdW-DF2 relaxation of a slab in our DFT code, 10 runs (121 to 125 atoms): 138 to 395 s each on 16 vCPUs (AMD EPYC, Intel Xeon).", "rev-vdW-DF2 single point on a slab in our DFT code, with a search for lower electronic states, 4 runs (121 to 125 atoms): 43 to 1,474 s each on 16 vCPUs (AMD EPYC, Intel Xeon).", "a search for a fragment's poses with the learned potential PET-MAD (125 atoms): 632 s on 16 vCPUs (AMD EPYC).", "r²SCAN+rVV10 single point on a slab in our DFT code, with a search for lower electronic states, 2 runs (121 to 125 atoms): 218 to 398 s each on 16 vCPUs (Intel Xeon).", "optB88-vdW single point on a slab in our DFT code, with a search for lower electronic states, 2 runs (121 to 125 atoms): 41 to 70 s each on 16 vCPUs (AMD EPYC, Intel Xeon).", "RPBE single point on a slab in our DFT code, with a search for lower electronic states, 2 runs (121 to 125 atoms): 57 to 62 s each on 16 vCPUs (Intel Xeon).", "rev-vdW-DF2 force constants of an adsorbate by finite differences in our DFT code (125 atoms): 563 s on 16 vCPUs (AMD EPYC)."]}